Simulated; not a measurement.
{"formula": "VRh6Ge", "space_group": "P4/mmm", "property": "electric field gradients and quadrupole couplings", "method": {"name": "r²SCAN", "program": "dft", "known_error": "In our tests on 74 crystals, 83 quadrupole couplings of various elements lay typically 10% from the measured ones, and within 25% four times in five, though small ones can be far off."}, "notes": ["The gradients are for atoms at rest. Vzz is the tensor's principal value of largest size. A coupling is the size of eQVzz/h, for the isotope's tabulated quadrupole moment Q (Stone, IAEA, INDC(NDS)-0833, 2021). A site's number counts its element's sites in the structure's order."], "caution": "Some of these results are doubtful; see the notes after them.", "values": {"sites": {"V": {"Vzz_1e21_V_per_m2": -2.17, "asymmetry": 0.0, "Vzz_axis": "along c", "isotope": "51V", "quadrupole_coupling_size_MHz": 2.73, "highest_NQR_line_MHz": 0.586}, "Rh1": {"Vzz_1e21_V_per_m2": -4.76, "asymmetry": 0.55}, "Rh2": {"Vzz_1e21_V_per_m2": -5.24, "asymmetry": 0.17}, "Ge": {"Vzz_1e21_V_per_m2": 0.43, "asymmetry": 0.0, "isotope": "73Ge", "quadrupole_coupling_size_MHz": 2.02, "highest_NQR_line_MHz": 0.336}}}, "structure": {"cell": {"a": 5.372, "c": 3.775}, "sites": [["V", "1a", 0, 0, 0], ["Rh", "2f", 0, 0.5, 0], ["Rh", "4k", 0.2455, 0.2455, 0.5], ["Ge", "1c", 0.5, 0.5, 0]], "relaxed_in": "r²SCAN", "starting_structure": "a calculated one from the Alexandria database"}, "ground_state": {"method": "r²SCAN", "program": "dft", "energy_above_hull_meV_per_atom": 40, "magnetic_order": "none"}, "notes_on_the_results": {"notes": ["By Löwdin's projections, V's d orbitals hold 3.75 electrons, and dxy + dx²−y² − (dxz + dyz)/2 − dz² is −0.11, with z along the axis of Vzz. These counts move charge from anions to cations, so they compare only between sites with like neighbours, and to about 0.03 electron. A positive imbalance makes Vzz more positive, but uneven p orbitals, which aren't counted, often outweigh it.", "At Rh1, Rh2 and Ge, a coarser mesh of k-points may change the gradient by up to a quarter, or by 0.04 × 10²¹ V/m² where it is small."]}, "run_times": {"this_property": ["r²SCAN single point with electric field gradients (8 atoms, 3,630 k-points): 23 s on 16 vCPUs (Intel Xeon).", "r²SCAN single point with electric field gradients (8 atoms, 1,764 k-points): 58 s on 4 vCPUs (Intel Xeon).", "r²SCAN single point (8 atoms, 784 k-points): 31 s on 4 vCPUs (Intel Xeon).", "Together these used 12 vCPU-minutes."]}}